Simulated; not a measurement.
{"formula": "Zr2Fe", "space_group": "I4/mcm", "property": "core-level binding energy in X-ray photoemission", "of": {"line": "Zr 3d5/2"}, "method": {"name": "HSE06 without the valence electrons' spin–orbit coupling, with a core electron lifted to the Fermi level on one atom in a supercell of 24 atoms, and the valence electrons relaxed (ΔSCF)", "program": "dft", "known_error": "In our tests without moments, this calculation in HSE06 put 15 measured lines of elements past Ti too low by 0.4 to 2.8 eV, so only differences between one element's crystals should be set against measurements."}, "notes": ["The spins were started in the crystal's ferromagnetic order.", "The energies are the calculation's own, with no measured line to set their scale. In the supercell, the DFT code's search for a lower state of the electrons was off. Satellites, vibrations and surfaces are left out.", "The remaining notes are on the crystal's structure and ground state.", "r²SCAN puts the magnetic metals Cr, Fe and Co too low in energy beside many of their compounds, so one that has been made can seem unstable, most of all where that element is among its competing phases.", "r²SCAN can give a metal moments that are too large, or that the real one lacks, and can choose the wrong order."], "caution": "The crystal's structure or ground state is in some doubt; see the notes after the results.", "values": {"binding_energy_from_the_fermi_level_eV": 177.32, "counted_from": "the Fermi level"}, "structure": {"cell": {"a": 6.626, "c": 5.197}, "sites": [["Zr", "8h", 0.1642, 0.6642, 0], ["Fe", "4a", 0, 0, 0.25]], "relaxed_in": "r²SCAN", "starting_structure": "a measured one from the Crystallography Open Database"}, "ground_state": {"method": "r²SCAN", "program": "dft", "energy_above_hull_meV_per_atom": 112, "magnetic_order": "ferromagnetic"}, "notes_on_the_results": {"notes": ["The same calculation in plain r²SCAN gives 178.84 eV. Part of that difference is the core's own, and alike in all of the element's crystals.", "The remaining notes are on the crystal's structure and ground state.", "Its cell's c ends 7% shorter than in the measured structure from which it began, which is beyond the usual error."]}, "run_times": {"this_property": ["HSE06 single point (6 atoms, 300 k-points, spin-polarised): 66 s on 16 vCPUs (AMD EPYC).", "HSE06 ΔSCF core-level binding energy from a ground state and a core-hole run (24 atoms, 75 k-points, spin-polarised): 64 min on 32 vCPUs (AMD EPYC).", "r²SCAN single point (6 atoms, 300 k-points, spin-polarised): 15 s on 4 vCPUs (AMD EPYC).", "r²SCAN ΔSCF core-level binding energy from a ground state and a core-hole run (24 atoms, 75 k-points, spin-polarised): 2.7 min on 16 vCPUs (AMD EPYC).", "Together these used 35 vCPU-hours."]}}